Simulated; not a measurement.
{"formula": "BiTeCl", "space_group": "P6_3mc", "property": "the gap and the moments in a hybrid functional", "method": {"name": "a hybrid functional, starting from the crystal as relaxed in r²SCAN+rVV10", "program": "dft", "settings": {"hybrid": "r2SCANh"}, "run_in": "r²SCANh", "as_run": ["The DFT code calculated the crystal as relaxed in r²SCAN+rVV10, with no atom moved, in r²SCANh, which has 10% exact exchange at every range, with the rest of exchange and correlation from r²SCAN."], "in_general": "Bands and any moments are made self-consistent in the hybrid from the ground state's magnetic order, with atoms held and without spin–orbit coupling. The less a crystal screens, the more exact exchange it needs. In our tests against 125 nonmagnetic solids' measured gaps, HSE06 was mostly nearer where PBE0 gave under 5 eV, which averaged 0.5 too wide. PBE0 was nearer above. Beyond 6.5 eV both fell short. The DFT code gives the levels and the moments, and our own scripts find the band edges among them.", "caveats": ["Spin–orbit coupling, which is left out, may narrow this gap. In our tests on 266 insulators with bismuth, pooled over methods from PBE and r²SCAN to hybrids and G₀W₀, it took 0.45 eV off the gap in the median, and up to 1.7."]}, "notes": ["The DFT code calculated the crystal as relaxed in r²SCAN+rVV10, with no atom moved, in r²SCANh, which has 10% exact exchange at every range, with the rest of exchange and correlation from r²SCAN."], "structure": {"cell": {"a": 4.257, "c": 12.628}, "sites": [["Bi", "2b", "1/3", "2/3", 0], ["Te", "2b", "1/3", "2/3", 0.3619], ["Cl", "2a", 0, 0, 0.1324]], "relaxed_in": "r²SCAN+rVV10", "starting_structure": "a calculated one from the Materials Project"}, "values": {"band_gap_by_r²SCANh_in_eV": 1.95}, "notes_on_the_results": {"notes": ["Band gap (r²SCANh): 1.95 eV, indirect, from a point near k = (0.03, 0.02, 0) to Γ. At their nearest, the two edges' k-points lie 0.09 Å⁻¹ apart. The least direct gap is 1.98 eV, at Γ. Spin–orbit coupling, which is left out, may narrow this gap. In our tests on 266 insulators with bismuth, pooled over methods from PBE and r²SCAN to hybrids and G₀W₀, it took 0.45 eV off the gap in the median, and up to 1.7. r²SCAN+rVV10's own gap is 1.51 eV, and its least direct gap is 1.53 eV. Here k is in the reciprocal axes of the conventional cell."]}, "run_times": {"this_calculation": ["r²SCANh single point with band energies (6 atoms, 54 k-points, bands at 2 k-points): 29 s on 16 vCPUs (Intel Xeon)."]}}